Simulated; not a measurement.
{"material": "amorphous AlPO₄ on InGaAs₂", "family": "amorphous insulators on silicon, germanium and other cubic channels", "design": {"channel": "InGaAs2", "host": "P", "guest": "Al", "share": 0.5, "nitrogen": 0}, "what": "one periodic stack of amorphous AlPO₄ and InGaAs₂(001), with two interfaces", "formula": "Al26Ga24In24As40O116P26", "method": "A stack is periodic, with two abrupt interfaces on InGaAs₂(001), and has no native oxide, interlayer, hydrogen or fixed charge. Both of the channel's faces end in Ga and In. The insulator has just enough extra anions to take the electrons of the faces' cut bonds. The channel is an unstrained, ordered cell of eight atoms, and not a random alloy. The insulator was melted and quenched between the faces by the learned potential PET-MAD, with every mass set to 25 u, under restraints that keep the channel whole, its back bonds free of anions, the anions apart and the film unpolarised. Then r²SCAN relaxed it for up to about eight steps at one k-point, with the channel's inner planes held, and lined up the two sides by the potentials at their atoms. The insulator's edges are medians over 6 cells of the glass alone, which PET-MAD quenched and r²SCAN relaxed. They are from PBE0 with 1/ε∞ of exact exchange, in one snapshot of PET-MAD's zero-point and 300 K vibrations. The channel's edges are HSE06's at r²SCAN's lattice, with the valence edge raised as spin–orbit coupling raises r²SCAN's. The code is our DFT code, but for the channel's lattice and spin–orbit shift and the glass's ε∞, which are VASP's.", "check_against_measurements": {"summary": "This method failed its check, against internal photoemission from one group on 12 channels and photoemission from seven groups on silicon. Between channels, a change in the insulator's conduction edge over the channel's valence edge was 0.68 eV off (root mean square), where 0.5 was allowed and predicting no change gives 0.70. A change of insulator was 0.69 eV off for electrons, against 0.64, and 0.87 for holes, against 0.92. Without silica, both were about twice as far off as predicting no change. Against internal photoemission, the conduction edges of insulators other than silica lay 0.5 eV too low on silicon, on average, and 0.5 eV too high on germanium. Barriers for holes were 0.7 eV too high on average, and Al₂O₃'s and HfO₂'s on silicon 0.9 to 2.3 eV too high. Nine of the alloy channels weren't compared, SiGe among them. The channel's gap, which the barrier for electrons subtracts, is unchecked, as are the density, the permittivity and the bonds.", "properties": {}}, "caveats": ["The potential feels no long-range field, and it sets where the ions near the interface end up, and so the interface's dipole. Melting eight pairs again in r²SCAN moved their mean barriers by up to 0.7 eV, and the standard errors leave that out.", "A stack has a gap if r²SCAN gives it over 0.3 eV at its one k-point. The others are averaged in, and the mean is unsound if they are the majority.", "By our own rule, a cell is partly crystallised if its cations' strongest Bragg peak is over half a perfect crystal's. Glassy ones have 0.15 to 0.4 of it, and some lie between.", "The hybrid's gaps of these glasses can miss those of real films by about 2 eV either way. Silica's is 9.9 eV against a measured 8.9 (Afanas'ev and Stesmans, 2000)."], "against_photoemission": "This very pair wasn't compared. In the check's Al₂O₃ on InGaAs₂, the insulator's conduction edge over the channel's valence edge is 0.27 eV below one group's measured value, and the barrier for holes is 1.33 eV above what follows from that group's gap of the insulator. This design may miss by another amount.", "this_stack": {"electron_barrier_ev": 4.103, "hole_barrier_ev": 4.443, "r2scan_gap_at_one_k_point_ev": 1.431}, "mean_of_all_stacks": {"electron_barrier_ev": 4.843, "hole_barrier_ev": 3.701, "percent_with_a_gap": 60.0}, "partly_crystallised": false, "strongest_bragg_peak_of_the_cations": 0.173, "mean_atom_of_the_channel_faces": {"bonds_to_insulator_anions": 2.25, "bonds_to_insulator_cations": 0.062, "bonds_along_the_face": 0.0, "share_with_under_four_bonds": 0.062}, "largest_force_left_ev_angstrom": 0.128, "quench_ps": 13.8, "structure_from_learned_potential": {"lattice_angstrom": [[11.782, 0.0, 0.0], [0.0, 11.782, 0.0], [0.0, 0.0, 34.546]], "sites_fractional": [["Ga", 0.9978, 0.9805, 0.4294], ["In", 0.1747, 0.2171, 0.4469], ["Ga", 0.0307, 0.5092, 0.4226], ["In", 0.2731, 0.7912, 0.4205], ["Ga", 0.5194, 0.0014, 0.4114], ["In", 0.745, 0.239, 0.4235], ["Ga", 0.507, 0.5041, 0.4116], ["In", 0.8064, 0.7546, 0.437], ["As", 0.1325, 0.3607, 0.3857], ["As", 0.3796, 0.1403, 0.3897], ["As", 0.1176, 0.8867, 0.3795], ["As", 0.3884, 0.6437, 0.3793], ["As", 0.6247, 0.3684, 0.3783], ["As", 0.8952, 0.1221, 0.3859], ["As", 0.6422, 0.8587, 0.3847], ["As", 0.9034, 0.631, 0.3835], ["Ga", 0.0041, 0.2534, 0.3423], ["In", 0.2618, 0.0143, 0.3411], ["Ga", 0.0065, 0.7548, 0.3395], ["In", 0.2532, 0.5005, 0.3421], ["Ga", 0.4955, 0.2468, 0.3409], ["In", 0.7567, 0.0028, 0.3418], ["Ga", 0.5111, 0.7595, 0.3392], ["In", 0.7608, 0.5078, 0.3416], ["As", 0.1151, 0.125, 0.2984], ["As", 0.385, 0.375, 0.2984], ["As", 0.1151, 0.625, 0.2984], ["As", 0.385, 0.875, 0.2984], ["As", 0.6151, 0.125, 0.2984], ["As", 0.885, 0.375, 0.2984], ["As", 0.6151, 0.625, 0.2984], ["As", 0.885, 0.875, 0.2984], ["Ga", 0.0, 0.0, 0.2558], ["In", 0.25, 0.25, 0.2558], ["Ga", 0.0, 0.5, 0.2558], ["In", 0.25, 0.75, 0.2558], ["Ga", 0.5, 0.0, 0.2558], ["In", 0.75, 0.25, 0.2558], ["Ga", 0.5, 0.5, 0.2558], ["In", 0.75, 0.75, 0.2558], ["As", 0.1151, 0.375, 0.2132], ["As", 0.385, 0.125, 0.2132], ["As", 0.1151, 0.875, 0.2132], ["As", 0.385, 0.625, 0.2132], ["As", 0.6151, 0.375, 0.2132], ["As", 0.885, 0.125, 0.2132], ["As", 0.6151, 0.875, 0.2132], ["As", 0.885, 0.625, 0.2132], ["Ga", 0.0, 0.25, 0.1705], ["In", 0.25, 0.0, 0.1705], ["Ga", 0.0, 0.75, 0.1705], ["In", 0.25, 0.5, 0.1705], ["Ga", 0.5, 0.25, 0.1705], ["In", 0.75, 0.0, 0.1705], ["Ga", 0.5, 0.75, 0.1705], ["In", 0.75, 0.5, 0.1705], ["As", 0.1151, 0.125, 0.1279], ["As", 0.385, 0.375, 0.1279], ["As", 0.1151, 0.625, 0.1279], ["As", 0.385, 0.875, 0.1279], ["As", 0.6151, 0.125, 0.1279], ["As", 0.885, 0.375, 0.1279], ["As", 0.6151, 0.625, 0.1279], ["As", 0.885, 0.875, 0.1279], ["Ga", 0.9994, 0.006, 0.0855], ["In", 0.2518, 0.2461, 0.0854], ["Ga", 0.996, 0.5047, 0.0855], ["In", 0.2544, 0.7473, 0.0844], ["Ga", 0.4977, 0.0083, 0.0851], ["In", 0.7421, 0.2551, 0.083], ["Ga", 0.5023, 0.4956, 0.0868], ["In", 0.7656, 0.7374, 0.0876], ["As", 0.1102, 0.3744, 0.0463], ["As", 0.3869, 0.136, 0.0389], ["As", 0.1255, 0.8891, 0.0451], ["As", 0.384, 0.607, 0.0454], ["As", 0.618, 0.3951, 0.0383], ["As", 0.883, 0.1308, 0.041], ["As", 0.6363, 0.8808, 0.0515], ["As", 0.8987, 0.6343, 0.039], ["Ga", 0.9668, 0.2942, 0.0033], ["In", 0.246, 0.0115, 0.9974], ["Ga", 0.0355, 0.7611, 0.9991], ["In", 0.2268, 0.498, 0.9996], ["Ga", 0.4887, 0.2833, 0.9973], ["In", 0.7993, 0.952, 0.0066], ["Ga", 0.5291, 0.7329, 0.0205], ["In", 0.7447, 0.5384, 0.9938], ["O", 0.8069, 0.3313, 0.7896], ["O", 0.8884, 0.8198, 0.8978], ["P", 0.0535, 0.1364, 0.9352], ["Al", 0.6921, 0.1585, 0.5668], ["O", 0.5687, 0.6496, 0.5097], ["O", 0.1972, 0.8065, 0.476], ["O", 0.5446, 0.2053, 0.9581], ["O", 0.0778, 0.1736, 0.6736], ["O", 0.22, 0.2495, 0.8307], ["O", 0.48, 0.542, 0.6387], ["P", 0.2093, 0.8562, 0.8705], ["O", 0.3446, 0.2152, 0.5601], ["Al", 0.1883, 0.6624, 0.4915], ["O", 0.1738, 0.3913, 0.6415], ["P", 0.5265, 0.6108, 0.6], ["O", 0.3731, 0.2141, 0.7616], ["Al", 0.1344, 0.8985, 0.5939], ["Al", 0.1726, 0.9456, 0.4989], ["O", 0.1164, 0.0383, 0.4614], ["O", 0.4153, 0.8204, 0.5132], ["O", 0.9438, 0.407, 0.5123], ["O", 0.0959, 0.9128, 0.884], ["O", 0.6836, 0.1014, 0.9009], ["O", 0.6145, 0.6938, 0.6078], ["O", 0.4557, 0.5319, 0.7792], ["O", 0.1142, 0.5819, 0.4591], ["O", 0.4695, 0.3508, 0.7143], ["O", 0.2694, 0.6192, 0.7569], ["P", 0.3992, 0.483, 0.9351], ["O", 0.4299, 0.8442, 0.0006], ["O", 0.1673, 0.4143, 0.8809], ["Al", 0.1403, 0.3075, 0.6836], ["O", 0.0414, 0.3939, 0.7076], ["O", 0.2191, 0.7818, 0.6944], ["O", 0.6054, 0.2879, 0.8816], ["O", 0.0098, 0.5739, 0.5676], ["P", 0.2996, 0.8357, 0.6654], ["Al", 0.3457, 0.4484, 0.4798], ["O", 0.8146, 0.4337, 0.8538], ["O", 0.3131, 0.0042, 0.4989], ["O", 0.3361, 0.9486, 0.9493], ["O", 0.3101, 0.5752, 0.94], ["O", 0.0807, 0.008, 0.625], ["P", 0.8473, 0.7932, 0.8568], ["P", 0.9035, 0.262, 0.6069], ["O", 0.3661, 0.9397, 0.6847], ["O", 0.4613, 0.7782, 0.9331], ["P", 0.415, 0.9308, 0.4914], ["O", 0.2465, 0.7565, 0.8943], ["O", 0.9258, 0.3751, 0.5883], ["O", 0.6422, 0.3955, 0.6484], ["O", 0.857, 0.2824, 0.6479], ["O", 0.1632, 0.3915, 0.5544], ["O", 0.4457, 0.3338, 0.6236], ["O", 0.1907, 0.5857, 0.6073], ["O", 0.3998, 0.0651, 0.8228], ["P", 0.1077, 0.1314, 0.633], ["O", 0.6054, 0.5899, 0.4411], ["O", 0.748, 0.3563, 0.7223], ["P", 0.4439, 0.8837, 0.9584], ["Al", 0.5544, 0.0912, 0.9287], ["O", 0.9717, 0.0344, 0.9341], ["P", 0.1597, 0.5194, 0.6458], ["Al", 0.2823, 0.3242, 0.5367], ["O", 0.1786, 0.6764, 0.5423], ["O", 0.2959, 0.4105, 0.7552], ["O", 0.0955, 0.8093, 0.9495], ["Al", 0.1806, 0.6869, 0.9367], ["O", 0.3293, 0.601, 0.4925], ["O", 0.5397, 0.2239, 0.4916], ["O", 0.6026, 0.5012, 0.8471], ["O", 0.2783, 0.5055, 0.8185], ["Al", 0.2774, 0.3851, 0.8499], ["O", 0.5509, 0.96, 0.9536], ["Al", 0.6068, 0.79, 0.8495], ["Al", 0.5863, 0.5707, 0.7999], ["O", 0.092, 0.5914, 0.9119], ["O", 0.6179, 0.2816, 0.5624], ["O", 0.4251, 0.9048, 0.4469], ["O", 0.8623, 0.5051, 0.6826], ["O", 0.456, 0.1023, 0.6271], ["O", 0.9759, 0.4193, 0.9068], ["P", 0.5994, 0.1102, 0.4904], ["O", 0.6398, 0.051, 0.5968], ["O", 0.642, 0.4559, 0.4976], ["P", 0.6478, 0.5799, 0.4835], ["O", 0.7833, 0.2204, 0.8494], ["O", 0.0134, 0.2477, 0.4702], ["O", 0.156, 0.6538, 0.988], ["Al", 0.1881, 0.6463, 0.7154], ["O", 0.8267, 0.6644, 0.853], ["P", 0.1061, 0.652, 0.5778], ["O", 0.4157, 0.4083, 0.5236], ["P", 0.0956, 0.4617, 0.914], ["O", 0.402, 0.4252, 0.436], ["O", 0.136, 0.9353, 0.5465], ["O", 0.3018, 0.9525, 0.8735], ["P", 0.5355, 0.4231, 0.6257], ["Al", 0.43, 0.6739, 0.5234], ["O", 0.5218, 0.0038, 0.5021], ["Al", 0.5165, 0.3894, 0.8627], ["Al", 0.3685, 0.2057, 0.608], ["Al", 0.0833, 0.192, 0.8436], ["O", 0.0827, 0.1749, 0.8942], ["O", 0.7579, 0.5199, 0.9257], ["O", 0.9895, 0.2326, 0.9554], ["O", 0.628, 0.6801, 0.9811], ["Al", 0.7739, 0.386, 0.6726], ["O", 0.2518, 0.3275, 0.4855], ["O", 0.0425, 0.6082, 0.723], ["O", 0.633, 0.6903, 0.8895], ["O", 0.069, 0.7611, 0.5973], ["O", 0.9745, 0.2967, 0.8324], ["O", 0.2406, 0.5603, 0.6776], ["O", 0.4162, 0.3228, 0.8332], ["O", 0.8046, 0.2768, 0.4783], ["Al", 0.3528, 0.2024, 0.8106], ["O", 0.9023, 0.4843, 0.7504], ["O", 0.5015, 0.8992, 0.8555], ["O", 0.5185, 0.5323, 0.936], ["O", 0.161, 0.1103, 0.958], ["O", 0.7645, 0.6381, 0.4825], ["O", 0.4543, 0.0811, 0.8913], ["O", 0.4174, 0.769, 0.661], ["O", 0.2491, 0.8625, 0.627], ["O", 0.9026, 0.8876, 0.4547], ["P", 0.7864, 0.4262, 0.7568], ["O", 0.5713, 0.4831, 0.5855], ["Al", 0.9816, 0.8856, 0.93], ["Al", 0.0504, 0.9271, 0.832], ["O", 0.6979, 0.5073, 0.7721], ["Al", 0.0238, 0.4283, 0.5539], ["O", 0.7381, 0.8605, 0.8493], ["O", 0.1398, 0.4185, 0.9528], ["Al", 0.8521, 0.4037, 0.9321], ["O", 0.9117, 0.4188, 0.4413], ["O", 0.6311, 0.0856, 0.4473], ["O", 0.0551, 0.066, 0.8208], ["O", 0.2681, 0.2735, 0.704], ["O", 0.8305, 0.1812, 0.5841], ["O", 0.9049, 0.8503, 0.9764], ["O", 0.427, 0.64, 0.5732], ["O", 0.1815, 0.8419, 0.8275], ["O", 0.5872, 0.7101, 0.8097], ["O", 0.0255, 0.2035, 0.6061], ["P", 0.3279, 0.5212, 0.778], ["P", 0.421, 0.9981, 0.8598], ["O", 0.4643, 0.9261, 0.5841], ["O", 0.3942, 0.4248, 0.8939], ["O", 0.937, 0.8342, 0.8274], ["O", 0.2294, 0.164, 0.625], ["Al", 0.7288, 0.5664, 0.8759], ["Al", 0.5566, 0.3507, 0.524], ["P", 0.7137, 0.2215, 0.8892], ["P", 0.8512, 0.3292, 0.8327], ["P", 0.364, 0.3099, 0.7313], ["Al", 0.5689, 0.6739, 0.9341], ["O", 0.3843, 0.396, 0.9686], ["O", 0.7872, 0.276, 0.9192], ["O", 0.0384, 0.5502, 0.6558], ["O", 0.6964, 0.0986, 0.5185], ["P", 0.4911, 0.8734, 0.6815], ["O", 0.5477, 0.8455, 0.7173], ["P", 0.921, 0.3364, 0.4764], ["O", 0.8654, 0.3999, 0.9829], ["P", 0.525, 0.0035, 0.61], ["P", 0.9748, 0.5071, 0.7056], ["O", 0.5618, 0.9356, 0.6505]]}, "structure_after_r2scan": {"lattice_angstrom": [[11.782, 0.0, 0.0], [0.0, 11.782, 0.0], [0.0, 0.0, 34.546]], "sites_fractional": [["Ga", 0.9796, 0.9724, 0.4282], ["In", 0.1393, 0.2126, 0.4488], ["Ga", 0.0132, 0.5009, 0.4204], ["In", 0.2555, 0.7814, 0.4208], ["Ga", 0.504, 0.9962, 0.4098], ["In", 0.7263, 0.2311, 0.4218], ["Ga", 0.4891, 0.496, 0.412], ["In", 0.7871, 0.7437, 0.4387], ["As", 0.1218, 0.353, 0.386], ["As", 0.3733, 0.1407, 0.389], ["As", 0.108, 0.8837, 0.3793], ["As", 0.378, 0.6402, 0.3795], ["As", 0.612, 0.3663, 0.378], ["As", 0.884, 0.119, 0.386], ["As", 0.6316, 0.8527, 0.3864], ["As", 0.891, 0.6292, 0.3834], ["Ga", 0.9972, 0.2479, 0.3417], ["In", 0.2577, 0.0101, 0.3415], ["Ga", 0.0005, 0.7501, 0.3396], ["In", 0.2468, 0.494, 0.3426], ["Ga", 0.4902, 0.2408, 0.3399], ["In", 0.749, 0.995, 0.3421], ["Ga", 0.5047, 0.7546, 0.3395], ["In", 0.754, 0.5019, 0.3419], ["As", 0.1151, 0.125, 0.2984], ["As", 0.385, 0.375, 0.2984], ["As", 0.1151, 0.625, 0.2984], ["As", 0.385, 0.875, 0.2984], ["As", 0.6151, 0.125, 0.2984], ["As", 0.885, 0.375, 0.2984], ["As", 0.6151, 0.625, 0.2984], ["As", 0.885, 0.875, 0.2984], ["Ga", 0.0, 0.0, 0.2558], ["In", 0.25, 0.25, 0.2558], ["Ga", 0.0, 0.5, 0.2558], ["In", 0.25, 0.75, 0.2558], ["Ga", 0.5, 0.0, 0.2558], ["In", 0.75, 0.25, 0.2558], ["Ga", 0.5, 0.5, 0.2558], ["In", 0.75, 0.75, 0.2558], ["As", 0.1151, 0.375, 0.2132], ["As", 0.385, 0.125, 0.2132], ["As", 0.1151, 0.875, 0.2132], ["As", 0.385, 0.625, 0.2132], ["As", 0.6151, 0.375, 0.2132], ["As", 0.885, 0.125, 0.2132], ["As", 0.6151, 0.875, 0.2132], ["As", 0.885, 0.625, 0.2132], ["Ga", 0.0, 0.25, 0.1705], ["In", 0.25, 0.0, 0.1705], ["Ga", 0.0, 0.75, 0.1705], ["In", 0.25, 0.5, 0.1705], ["Ga", 0.5, 0.25, 0.1705], ["In", 0.75, 0.0, 0.1705], ["Ga", 0.5, 0.75, 0.1705], ["In", 0.75, 0.5, 0.1705], ["As", 0.1151, 0.125, 0.1279], ["As", 0.385, 0.375, 0.1279], ["As", 0.1151, 0.625, 0.1279], ["As", 0.385, 0.875, 0.1279], ["As", 0.6151, 0.125, 0.1279], ["As", 0.885, 0.375, 0.1279], ["As", 0.6151, 0.625, 0.1279], ["As", 0.885, 0.875, 0.1279], ["Ga", 0.9963, 0.0056, 0.0852], ["In", 0.251, 0.2436, 0.084], ["Ga", 0.9965, 0.5036, 0.0863], ["In", 0.2532, 0.7497, 0.0841], ["Ga", 0.4998, 0.004, 0.0842], ["In", 0.7523, 0.2421, 0.0823], ["Ga", 0.5026, 0.4923, 0.0869], ["In", 0.7598, 0.7442, 0.0884], ["As", 0.103, 0.3735, 0.044], ["As", 0.3784, 0.126, 0.0361], ["As", 0.1211, 0.8864, 0.0433], ["As", 0.3871, 0.6095, 0.0456], ["As", 0.6091, 0.3759, 0.0398], ["As", 0.9015, 0.1341, 0.0393], ["As", 0.6359, 0.8816, 0.0481], ["As", 0.9, 0.6378, 0.0429], ["Ga", 0.9874, 0.3476, 0.9862], ["In", 0.2365, 0.0029, 0.9917], ["Ga", 0.0266, 0.7616, 0.9971], ["In", 0.228, 0.5085, 0.003], ["Ga", 0.4729, 0.2751, 0.9957], ["In", 0.8066, 0.9599, 0.0076], ["Ga", 0.5329, 0.7291, 0.0175], ["In", 0.7386, 0.5312, 0.0086], ["O", 0.7753, 0.3225, 0.7871], ["O", 0.8628, 0.8188, 0.8949], ["P", 0.0301, 0.1302, 0.9337], ["Al", 0.6518, 0.1466, 0.5672], ["O", 0.5438, 0.6426, 0.5111], ["O", 0.1731, 0.7993, 0.4762], ["O", 0.5212, 0.2036, 0.954], ["O", 0.0346, 0.165, 0.6725], ["O", 0.1925, 0.2477, 0.831], ["O", 0.4382, 0.5324, 0.6381], ["P", 0.1858, 0.8543, 0.8676], ["O", 0.2992, 0.2077, 0.5588], ["Al", 0.1606, 0.6554, 0.4913], ["O", 0.1323, 0.3845, 0.6409], ["P", 0.4888, 0.6028, 0.6003], ["O", 0.337, 0.2112, 0.7601], ["Al", 0.0952, 0.8902, 0.5931], ["Al", 0.147, 0.9381, 0.4987], ["O", 0.0914, 0.034, 0.4621], ["O", 0.3953, 0.8154, 0.5108], ["O", 0.9127, 0.4187, 0.5081], ["O", 0.0717, 0.9086, 0.8815], ["O", 0.6685, 0.1062, 0.9007], ["O", 0.5767, 0.6843, 0.6097], ["O", 0.4126, 0.5361, 0.7765], ["O", 0.0952, 0.5736, 0.4572], ["O", 0.4202, 0.3507, 0.711], ["O", 0.2201, 0.6127, 0.7578], ["P", 0.3794, 0.4775, 0.9335], ["O", 0.4291, 0.8406, 0.0003], ["O", 0.1421, 0.4049, 0.8836], ["Al", 0.0947, 0.3, 0.6827], ["O", 0.995, 0.3874, 0.7055], ["O", 0.1759, 0.7751, 0.6957], ["O", 0.5796, 0.2824, 0.8757], ["O", 0.9653, 0.5641, 0.5695], ["P", 0.2557, 0.8265, 0.666], ["Al", 0.3182, 0.4443, 0.4797], ["O", 0.7883, 0.4375, 0.8478], ["O", 0.2874, 0.9962, 0.4977], ["O", 0.3259, 0.9201, 0.9461], ["O", 0.2889, 0.5689, 0.9375], ["O", 0.0394, 0.9999, 0.6237], ["P", 0.8209, 0.7958, 0.8535], ["P", 0.8634, 0.2506, 0.6046], ["O", 0.3225, 0.9319, 0.6842], ["O", 0.4704, 0.7568, 0.9363], ["P", 0.3912, 0.9266, 0.4895], ["O", 0.2268, 0.7533, 0.89], ["O", 0.8805, 0.3564, 0.5813], ["O", 0.5992, 0.3839, 0.6481], ["O", 0.8213, 0.2808, 0.6453], ["O", 0.1242, 0.3881, 0.5538], ["O", 0.403, 0.3254, 0.6222], ["O", 0.1473, 0.5809, 0.6077], ["O", 0.3737, 0.0654, 0.8212], ["P", 0.0668, 0.1229, 0.6321], ["O", 0.5845, 0.5816, 0.4429], ["O", 0.7141, 0.3401, 0.7198], ["P", 0.4402, 0.8667, 0.9569], ["Al", 0.5373, 0.0853, 0.9267], ["O", 0.9504, 0.0267, 0.9339], ["P", 0.1163, 0.5121, 0.6454], ["Al", 0.245, 0.3227, 0.5364], ["O", 0.1342, 0.6626, 0.5414], ["O", 0.2543, 0.4059, 0.756], ["O", 0.0803, 0.806, 0.946], ["Al", 0.1667, 0.6843, 0.934], ["O", 0.3027, 0.5968, 0.4933], ["O", 0.5132, 0.2206, 0.4906], ["O", 0.5711, 0.4973, 0.8411], ["O", 0.2436, 0.5019, 0.8195], ["Al", 0.2513, 0.3811, 0.8509], ["O", 0.5376, 0.9536, 0.95], ["Al", 0.5792, 0.787, 0.8445], ["Al", 0.5485, 0.5667, 0.7947], ["O", 0.0724, 0.5925, 0.9091], ["O", 0.5785, 0.2707, 0.5636], ["O", 0.4034, 0.9032, 0.4451], ["O", 0.8159, 0.5005, 0.6802], ["O", 0.4148, 0.0946, 0.6254], ["O", 0.9426, 0.4287, 0.903], ["P", 0.5744, 0.1079, 0.4896], ["O", 0.5937, 0.0344, 0.5938], ["O", 0.6144, 0.449, 0.5002], ["P", 0.6239, 0.5721, 0.4855], ["O", 0.7671, 0.2222, 0.8498], ["O", 0.9826, 0.2435, 0.4742], ["O", 0.1444, 0.6524, 0.9853], ["Al", 0.1418, 0.6398, 0.7158], ["O", 0.804, 0.6675, 0.8471], ["P", 0.0621, 0.6437, 0.5772], ["O", 0.3833, 0.4008, 0.5241], ["P", 0.0637, 0.4644, 0.912], ["O", 0.3827, 0.4205, 0.4372], ["O", 0.1078, 0.9281, 0.5461], ["O", 0.2754, 0.9534, 0.8714], ["P", 0.4937, 0.4134, 0.6251], ["Al", 0.4047, 0.6704, 0.523], ["O", 0.4956, 0.0023, 0.5009], ["Al", 0.4895, 0.3864, 0.8595], ["Al", 0.3259, 0.1973, 0.6064], ["Al", 0.055, 0.1913, 0.842], ["O", 0.0489, 0.1711, 0.8922], ["O", 0.716, 0.538, 0.9159], ["O", 0.9654, 0.2229, 0.9558], ["O", 0.6308, 0.6574, 0.9813], ["Al", 0.7333, 0.3775, 0.6705], ["O", 0.2194, 0.3282, 0.485], ["O", 0.9959, 0.6038, 0.7202], ["O", 0.6037, 0.6867, 0.8823], ["O", 0.0259, 0.7549, 0.5952], ["O", 0.9505, 0.2995, 0.8282], ["O", 0.1941, 0.5544, 0.6778], ["O", 0.3873, 0.322, 0.8305], ["O", 0.7748, 0.28, 0.4769], ["Al", 0.3227, 0.2009, 0.8094], ["O", 0.8585, 0.4801, 0.7476], ["O", 0.4701, 0.8922, 0.8502], ["O", 0.4998, 0.5205, 0.9339], ["O", 0.144, 0.104, 0.9531], ["O", 0.7414, 0.6287, 0.485], ["O", 0.4376, 0.0721, 0.889], ["O", 0.3735, 0.7596, 0.6618], ["O", 0.2042, 0.8503, 0.6277], ["O", 0.8885, 0.8757, 0.4536], ["P", 0.7476, 0.4143, 0.7539], ["O", 0.5336, 0.4753, 0.5856], ["Al", 0.9608, 0.8776, 0.928], ["Al", 0.0268, 0.9277, 0.8295], ["O", 0.6531, 0.4906, 0.7675], ["Al", 0.9843, 0.4226, 0.5519], ["O", 0.71, 0.8607, 0.8465], ["O", 0.0953, 0.425, 0.9537], ["Al", 0.8121, 0.4291, 0.9266], ["O", 0.8925, 0.4067, 0.4369], ["O", 0.6109, 0.0831, 0.4471], ["O", 0.0311, 0.0664, 0.8183], ["O", 0.2194, 0.2683, 0.7054], ["O", 0.7888, 0.162, 0.5863], ["O", 0.8924, 0.842, 0.9755], ["O", 0.3927, 0.6351, 0.5727], ["O", 0.1579, 0.8422, 0.8245], ["O", 0.5672, 0.7049, 0.8044], ["O", 0.987, 0.1961, 0.6047], ["P", 0.2857, 0.5178, 0.7781], ["P", 0.3962, 0.9944, 0.8573], ["O", 0.4135, 0.9148, 0.5842], ["O", 0.3695, 0.4186, 0.8921], ["O", 0.9099, 0.8403, 0.8245], ["O", 0.1888, 0.1551, 0.6249], ["Al", 0.698, 0.5709, 0.8652], ["Al", 0.5246, 0.3442, 0.5246], ["P", 0.6898, 0.227, 0.888], ["P", 0.8265, 0.3291, 0.8294], ["P", 0.3193, 0.3071, 0.7304], ["Al", 0.586, 0.6456, 0.9314], ["O", 0.3614, 0.3925, 0.9674], ["O", 0.7524, 0.2952, 0.9178], ["O", 0.9928, 0.5394, 0.6545], ["O", 0.6694, 0.0958, 0.5184], ["P", 0.4474, 0.8658, 0.681], ["O", 0.5061, 0.8412, 0.7166], ["P", 0.8925, 0.3364, 0.4749], ["O", 0.8519, 0.4261, 0.9757], ["P", 0.4789, 0.9923, 0.6086], ["P", 0.9305, 0.5019, 0.7023], ["O", 0.5168, 0.926, 0.6492]]}, "definitions": "The barrier for holes is the channel's valence edge less the insulator's, and that for electrons is the insulator's conduction edge less the channel's. By our own rule, the glass's valence edge passes over one filled level for every 20 anions, which in oxides usually puts it 0.2 to 0.7 eV under the highest, and with nitrogen can put it further. Its conduction edge passes over up to as many empty levels that are spread over fewer than ten atoms.", "run_times": ["r²SCAN and HSE06 on the channel's crystal in our DFT code (8 atoms): 279 s on 16 vCPUs (AMD EPYC).", "melt, quench and vibrations of the glass with PET-MAD, 6 runs (114 atoms): 1,860 to 2,666 s each on 4 vCPUs (AMD EPYC, Intel Xeon).", "r²SCAN relaxation of the glass in our DFT code, 6 runs (114 atoms): 264 to 468 s each on 16 vCPUs (AMD EPYC, Intel Xeon).", "levels of the glass in our DFT code, once with HSE06 and twice with dielectric-dependent PBE0, 6 runs (114 atoms): 201 to 422 s each on 16 vCPUs (AMD EPYC).", "melt and quench of the insulator on the channel with PET-MAD, 10 runs (256 atoms): 673 to 1,844 s each on 16 vCPUs (AMD EPYC, Intel Xeon).", "r²SCAN relaxation of the stack in our DFT code, 10 runs (256 atoms): 275 to 717 s each on 16 vCPUs (AMD EPYC, Intel Xeon)."]}